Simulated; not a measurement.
{"formula": "Ba3AuP", "space_group": "P2_1/m", "property": "orbital make-up of the electronic states", "method": {"name": "r²SCAN+rVV10, with Löwdin's projections of the states", "program": "our DFT code", "known_error": "In our tests on 61 crystals, our DFT code and VASP agreed within 0.05 eV on a centre and 1 point on a share nine times in ten, but another choice of orbitals often changes a share by 10 to 60% of itself, and typically moves a centre by 0.1 eV, or by 0.3 for an early metal's d and 0.7 for a metal's p."}, "notes": ["Our DFT code projects the states on free atoms' orbitals, made orthogonal by Löwdin's method, and our own script averages over energy, so counts and shares are approximate.", "A shell's centre is the mean energy of the middle 80% of its filled states, over all its element's atoms, and its marks are the means around their 10% and 90% points. Its count includes its share of the bonds, so a formally empty shell has one too.", "Energies are from the Fermi level, and states are counted down to −12 eV, or −17 for Ba 5p and P 3p. A shell may have gaps between its marks, so its centre is a mean and needn't be a level. Weight in a distant band can pull a mark far out, and the centre too.", "Densities of states are of both spins, and are converged to about 5%, except beside narrow peaks and in dips. Those at the Fermi level are averaged over about 0.1 eV, so beside a steep edge they take in its tail.", "The rest of the states lies in shells that aren't named, such as most elements' outer s, or in no orbital, as between the atoms. Most metals' empty p shells aren't projected on, so their neighbours' counts and shares take in part of that weight.", "The empty d shell of Ba is projected on for the shares, and not for the counts.", "The d shell of Ba is wide enough to take in part of the neighbours' states, so its weight at the Fermi level can be too high.", "These states are calculated without spin–orbit coupling, which would split Au 5d and Ba 5p."], "values": {"filled_shells": {"Ba 5p": {"electrons_per_atom": 6.0, "centre_eV": -14.2, "lower_mark_eV": -14.5, "upper_mark_eV": -13.8}, "Au 5d": {"electrons_per_atom": 9.9, "centre_eV": -4.81, "lower_mark_eV": -4.9, "upper_mark_eV": -4.7}, "P 3p": {"electrons_per_atom": 5.0, "centre_eV": -1.76, "lower_mark_eV": -2.5, "upper_mark_eV": -1.3}}, "states_at_the_fermi_level_per_eV_per_atom": 0.58, "mean_states_per_eV_per_atom_in_ranges_from_the_fermi_level": {"−1.5 to 0 eV": 0.32, "−0.3 to 0 eV": 0.61, "0 to 0.3 eV": 0.72, "0 to 1.5 eV": 1.05}, "shares_at_the_fermi_level_percent": {"Ba 5d": 64, "P 3p": 7, "Au 5d": 1, "the rest": 28}, "states_at_the_fermi_level_per_eV_per_atom_of_its_element": {"Ba 5d": 0.62, "Au 5d": 0.016, "P 3p": 0.2}}, "structure": {"cell": {"a": 8.152, "b": 4.634, "c": 11.537, "beta": 90.84}, "sites": [["Ba", "2e", 0.0791, 0.25, 0.1875], ["Ba", "2e", 0.3979, 0.25, 0.8217], ["Ba", "2e", 0.7702, 0.25, 0.494], ["Au", "2e", 0.4236, 0.25, 0.3329], ["P", "2e", 0.0805, 0.25, 0.6724]], "relaxed_in": "r²SCAN+rVV10", "starting_structure": "a calculated one from the Alexandria database"}, "ground_state": {"method": "r²SCAN+rVV10", "program": "our DFT code", "energy_above_hull_meV_per_atom": 105, "magnetic_order": "none"}, "notes_on_the_results": {"notes": ["Within 1.5 eV of the Fermi level the density of states, per eV and atom and averaged over about 0.1 eV, is highest (1.60) at the lower end of that range. Unaveraged, it is under 0.002, as in a gap or a very light band, from about −1.42 to −1.07 eV."]}, "run_times": {"this_property": ["Our DFT code, r²SCAN+rVV10 single point with density of states, 2 runs (10 atoms, 120 k-points, 672-point k-mesh for the density of states): 48 to 58 s each on 16 vCPUs (AMD EPYC).", "Of these, the runs added for the analysis of the shells (methods run: r²SCAN+rVV10) used 13 vCPU-minutes.", "Of these, the runs added for the analysis of the Fermi level (methods run: r²SCAN+rVV10) used 15 vCPU-minutes.", "A calculation may also rest on runs that weren't added for it."]}}